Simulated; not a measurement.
{"what": "the As 3d XPS line, atom by atom", "series": ["the As 3d line in this stack, by the atom's bonds and depth, with typical atoms of the commonest and the most unlike bondings", "the As 3d line of As in each bonding at an interface, from that of the In₀.₅Ga₀.₅As there, by the stack"], "stack": "Al₂O₃ on As-terminated In₀.₅Ga₀.₅As(001)", "model": "The clean cell has 247 atoms and is 11.8 × 11.7 Å in the plane. It repeats 20 Å of In₀.₅Ga₀.₅As and 12 Å of amorphous Al₂O₃, with no vacuum. The cell is a periodic stack of 20 Å of In₀.₅Ga₀.₅As(001), at its own r²SCAN lattice in the plane, and 12 Å of amorphous Al₂O₃, of about 3.2 g/cm³. The alloy is ordered, with In and Ga in alternate planes that are normal to the interface. The channel's two faces have 13 As–Al and 4 As–H bonds, and 4 As–As between their own atoms. The film has just enough oxygen to close every shell. The learned potentials NEP89 and PET-MAD melted the film and cooled it over about 110 ps, with restraints that kept the faces' chosen bonds, the layers and a small dipole, and kept it from crystallising. It was chosen from several such quenches for a clean gap and a weak field in the channel, in r²SCAN. r²SCAN made and undid 12 defects in it, to let it settle, and relaxed its atoms and its period. A real interface has many local structures, and this is only one model. Its faces' As was allowed to bond to the film's metal but not to O, which sets a large dipole. Seven As atoms there are threefold. In HSE06 the film's bands, and probably its defects' levels with them, lie 1.7 eV lower against the channel than on a cation-terminated (001) face, and the barrier for electrons is 1.1 eV in place of 2.8. Measured barriers are nearer the latter.", "method": "XPS binding energies by ΔSCF in VASP 6.6.1, with plane waves to 420 eV and PAW potentials, in the screened hybrid HSE06, the meta-GGA r²SCAN and the GGA PBEsol, each self-consistent. A binding energy is the total energy with one core electron taken from one atom, less the ground state's, with the atoms held. The valence electrons relax about the hole. The hole is spherical and has no spin, and the other core electrons are frozen, so there are no multiplets, spin–orbit splittings, satellites or widths. The structures were relaxed beforehand in our DFT code's HSE06. The runs have the one k-point (¼, ¼, ¼). The electron leaves the cell, and the hole's periodic images are removed by this study's own solution of Komsa and Pasquarello's model, with the layers' calculated optical permittivities. That leaves a lone hole at its nearest interface, with the thick layer on each side going on for ever, and with any layer of under 8.5 Å between them as it is. No layer has free carriers. The PAW files are Al_GW, As_GW, Ga_d, H, In_d and O. VASP's warning from BRMIX comes once, as a charged cell's run starts from neutral atoms' densities, and is harmless there. Where mixing didn't settle, a run went on by direct minimisation, and any error from FEXCP is that first try's.", "known_errors": "Against measurements, this study's HSE06 values (r²SCAN's at metals) were off on average by 0.32 eV (28.4%) in 55 shifts of atoms at interfaces or defects (with the right sign in 50 of the 51 of 0.3 eV or more), 0.33 eV (12.1%) in 16 shifts between layers (with the right sign in 16 of the 16 of 0.3 eV or more) and 0.42 eV (42% of a typical shift of 1 eV) in 38 lines counted from another element's or from a metal's Fermi level. Our marks are 25% with nine right signs in ten for each of the first two groups, and 0.5 eV for the third. By those, the first misses. Without GeO₂'s values, whose miss led us to change Ge's PAW file, the first group was 0.29 eV (26.6%) off, and the first misses. 49 more measured values have no calculated one. A measured peak's assignment to a bonding is itself often inferred, and some were measured on another shell, as Ga's and Ge's 3d. Of the shifts in the first two groups, As's 2 were 0.53 eV (54%) off. As a test of the frozen core, HSE06's shifts between gas molecules were set against all-electron ΔSCF in PySCF: As 3d was, in one shift, 0.16 eV (4%) too large. In r²SCAN, a cell of twice the area moved six shifts in three clean stacks by up to 0.04 eV (4% of a shift of 1 eV), and a 4 × 4 mesh of k-points by up to 0.01. A shift between two layers includes this model's interface dipole. Its error can only be judged from the band offsets, which have the functional's own error too. In our DFT code's HSE06 its barrier for holes from In₀.₅Ga₀.₅As into amorphous Al₂O₃, as a mean over its interfaces, is 1.17 eV (44%) over one laboratory's measurement.", "conventions": "A shift is positive where the binding energy is higher, and counts from a layer's mean line in the clean stack: As 3d from that of the In₀.₅Ga₀.₅As. A mean line is that of the layer's regular inner atoms, with their mean initial state and the mean screening of up to three of them. A shift's initial-state part is that of the core's Kohn–Sham level in the ground state, and its final-state part is the rest, which comes from how the hole is screened. Each binding energy is calculated as a difference from the same line in a gas. A shift uses no measured value. The valence edge of In₀.₅Ga₀.₅As is its bulk's, at the layer's middle in the clean stack, in each functional's own bands, and a crystal's includes spin–orbit coupling. Its distance from this cell's last filled level is our DFT code's, with r²SCAN's for PBEsol. A measurement from the Fermi level is higher by that level's height over the edge. An IAO charge is an atom's charge in our DFT code's intrinsic atomic orbitals, in HSE06, without the hole. Atoms keep their numbers in the clean stack. A depth counts from the plane that divides two layers, which an interface's own atoms can lie on either side of. Interface 1 is the upper As-terminated (001) face of In₀.₅Ga₀.₅As under Al₂O₃. Interface 2 is the lower As-terminated (001) face of In₀.₅Ga₀.₅As under Al₂O₃.", "mean_lines": [{"line": "As 3d", "layer": "In₀.₅Ga₀.₅As", "inner_atoms": 40, "of_which_a_hole_counts_in_the_mean": 1, "shift_eV": "the zero", "As 3d binding energy from the valence edge of In₀.₅Ga₀.₅As, less that of gaseous AsH₃ from the vacuum, eV": {"HSE06": -8.48, "r²SCAN": -8.38, "PBEsol": -8.05}, "standard_deviation_of_their_initial_state_shifts_in_PBEsol_eV": 0.08, "slope_of_the_layer's_initial_state_shifts_along_z_in_PBEsol_eV_per_nm": 0.02, "part of the line that is screening by the other layers, in the continuum model, eV": 0.02}], "atoms_with_a_hole": [{"atom": "As50", "place": "9.7 Å into the In₀.₅Ga₀.₅As from interface 1", "bonds_angstrom": {"Ga58": 2.485, "Ga42": 2.497, "In45": 2.624, "In61": 2.629}, "iao_charge": -0.17, "As 3d shift, eV": {"HSE06": 0.0, "r²SCAN": 0.01, "PBEsol": 0.01}, "parts_of_PBEsol's_shift_eV": {"initial_state": 0.01, "final_state": 0.0}}, {"atom": "As103", "place": "1.3 Å into the In₀.₅Ga₀.₅As from interface 1", "bonds_angstrom": {"Al171": 2.424, "As100": 2.523, "Ga96": 2.638, "In95": 2.66}, "iao_charge": -0.18, "As 3d shift, eV": {"HSE06": 0.08, "r²SCAN": 0.07, "PBEsol": 0.03}, "parts_of_PBEsol's_shift_eV": {"initial_state": -0.04, "final_state": 0.07}}, {"atom": "As100", "place": "1.0 Å into the In₀.₅Ga₀.₅As from interface 1", "bonds_angstrom": {"As103": 2.523, "Ga92": 2.53, "In93": 2.626}, "bond_angles_degrees": [97, 97, 106], "iao_charge": -0.14, "As 3d shift, eV": {"HSE06": 0.29, "r²SCAN": 0.27, "PBEsol": 0.22}, "parts_of_PBEsol's_shift_eV": {"initial_state": 0.22, "final_state": 0.0}}, {"atom": "As102", "place": "0.6 Å into the In₀.₅Ga₀.₅As from interface 1", "bonds_angstrom": {"Al162": 2.466, "Al114": 2.507, "In91": 2.661, "Ga94": 2.704}, "iao_charge": -0.33, "As 3d shift, eV": {"HSE06": 0.57, "r²SCAN": 0.53, "PBEsol": 0.45}, "parts_of_PBEsol's_shift_eV": {"initial_state": 0.22, "final_state": 0.23}}, {"atom": "As2", "place": "1.0 Å into the In₀.₅Ga₀.₅As from interface 2", "bonds_angstrom": {"H107": 1.521, "Ga12": 2.49, "Al188": 2.568, "In13": 2.792}, "iao_charge": -0.11, "As 3d shift, eV": {"HSE06": 0.81, "r²SCAN": 0.8, "PBEsol": 0.62}, "parts_of_PBEsol's_shift_eV": {"initial_state": 0.3, "final_state": 0.32}}, {"atom": "As1", "place": "1.0 Å into the In₀.₅Ga₀.₅As from interface 2", "bonds_angstrom": {"Al130": 2.428, "Ga10": 2.429, "In9": 2.611}, "bond_angles_degrees": [101, 107, 124], "iao_charge": -0.43, "As 3d shift, eV": {"HSE06": -0.68, "r²SCAN": -0.67, "PBEsol": -0.67}, "parts_of_PBEsol's_shift_eV": {"initial_state": -0.79, "final_state": 0.12}}, {"atom": "As5", "place": "1.0 Å into the In₀.₅Ga₀.₅As from interface 2", "bonds_angstrom": {"Al147": 2.495, "Al115": 2.626, "Ga14": 2.628, "In13": 2.795}, "iao_charge": -0.39, "As 3d shift, eV": {"HSE06": 0.04, "r²SCAN": -0.02, "PBEsol": -0.09}, "parts_of_PBEsol's_shift_eV": {"initial_state": -0.16, "final_state": 0.07}}, {"atom": "As8", "place": "1.4 Å into the In₀.₅Ga₀.₅As from interface 2", "bonds_angstrom": {"H108": 1.504, "As7": 2.475, "Ga14": 2.568, "In11": 2.663}, "iao_charge": 0.1, "As 3d shift, eV": {"HSE06": 1.03, "r²SCAN": 1.02, "PBEsol": 0.8}, "parts_of_PBEsol's_shift_eV": {"initial_state": 0.6, "final_state": 0.2}}], "agreement_of_the_functionals_on_those_shifts": {"margin": 0.1, "all methods": {"on_each_atom's_sign": {"agree": 5, "disagree": 0, "too_close_to_tell": 3}, "on_each_pair's_order": {"agree": 25, "disagree": 0, "too_close_to_tell": 3}}, "r²SCAN against HSE06": {"on_each_atom's_sign": {"agree": 5, "disagree": 0, "too_close_to_tell": 3}, "on_each_pair's_order": {"agree": 25, "disagree": 0, "too_close_to_tell": 3}, "mean_difference": -0.0162, "mean_absolute_difference_as_percent_of_the_mean_size": 4.9, "mean_absolute_difference_in_changes_between_atoms_as_percent_of_their_mean_size": 4.3}, "PBEsol against HSE06": {"on_each_atom's_sign": {"agree": 5, "disagree": 0, "too_close_to_tell": 3}, "on_each_pair's_order": {"agree": 25, "disagree": 0, "too_close_to_tell": 3}, "mean_difference": -0.0962, "mean_absolute_difference_as_percent_of_the_mean_size": 23.1, "mean_absolute_difference_in_changes_between_atoms_as_percent_of_their_mean_size": 16.7}}, "PBEsol's initial-state shifts of all the As atoms, with no hole": [{"layer": "In₀.₅Ga₀.₅As", "bonded_to": "two Al, one Ga and one In", "atoms": 2, "mean_eV": 0.03, "range_eV": [-0.16, 0.22]}, {"layer": "In₀.₅Ga₀.₅As", "bonded_to": "one Al, one As, one Ga and one In", "atoms": 3, "mean_eV": 0.13, "range_eV": [-0.04, 0.25]}, {"layer": "In₀.₅Ga₀.₅As", "bonded_to": "one Al, one Ga, one H and one In", "atoms": 2, "mean_eV": 0.16, "range_eV": [0.02, 0.3]}, {"layer": "In₀.₅Ga₀.₅As", "bonded_to": "one Al, one Ga and one In", "atoms": 4, "mean_eV": -0.65, "range_eV": [-0.83, -0.37]}, {"layer": "In₀.₅Ga₀.₅As", "bonded_to": "one As, one Ga, one H and one In", "atoms": 2, "mean_eV": 0.57, "range_eV": [0.53, 0.6]}, {"layer": "In₀.₅Ga₀.₅As", "bonded_to": "one As, one Ga and one In", "atoms": 3, "mean_eV": 0.04, "range_eV": [-0.16, 0.22]}, {"layer": "In₀.₅Ga₀.₅As", "bonded_to": "two Ga and two In", "atoms": 40, "mean_eV": 0.0, "range_eV": [-0.23, 0.17]}], "median minutes for one hole on 32 CPUs, with each functional starting from the last one's orbitals": {"PBEsol": 4.8, "r²SCAN": 6.7, "HSE06": 34.4}, "run_times": ["single points of the ground state in VASP, in PBEsol, then r²SCAN, then HSE06 (247 atoms): 4,898 s on 32 vCPUs (AMD EPYC).", "single points with a core hole in VASP, in PBEsol, then r²SCAN, then HSE06, 8 runs (247 atoms): 2,044 to 3,249 s each on 32 vCPUs (AMD EPYC, Intel Xeon)."]}